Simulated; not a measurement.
{"formula": "BiAsS3", "space_group": "Pnma", "property": "infrared spectrum", "method": {"name": "r²SCAN+rVV10, from the harmonic vibrations at Γ and the Born charges, with the response to a field in r²SCAN", "program": "dft", "known_error": "In our tests of r²SCAN on 200 measured infrared and Raman lines of 41 crystals, half of the frequencies were within 1.6% and nine in ten within 7%, soft ones worst, but no intensity was compared with a measurement."}, "notes": ["By symmetry, the optical modes are 10Ag + 5B1g + 10B2g + 5B3g, seen in Raman spectra alone; 9B1u + 4B2u + 9B3u, seen in infrared spectra alone; and 5Au, seen in neither.", "Only a few kinds of bond are examined in naming a mode's motion, so it may also stretch others.", "The lines are at their harmonic, transverse frequencies. Stability away from Γ wasn't calculated. Intensities are areas, averaged over directions and for a mole of the formula as it's written. A relative one has the largest as 100, and is null where symmetry forbids the line. Brackets give the direction of the field that is absorbed. Only the main shares of the kinetic energy are given.", "The values leave out spin–orbit coupling.", "The remaining notes are on the crystal's structure and ground state.", "With spin–orbit coupling a gap in r²SCAN+rVV10 is usually too narrow, so it needn't be nearer the real one than the gap without."], "caution": "Some of these results are doubtful; see the notes after them.", "values": {"infrared_active_lines": 22, "strongest_line_cm-1": 85, "its_intensity_km_per_mol": 1549, "total_intensity_km_per_mol": 4189, "highest_polar_longitudinal_frequency_cm-1": 339, "lines": [{"frequency_cm-1": 18, "symmetry": "Au", "relative_intensity": null, "raman_active": false, "kinetic_energy": "Bi 48%, As 43%"}, {"frequency_cm-1": 20, "symmetry": "B1u (∥ c)", "relative_intensity": 0, "raman_active": false, "kinetic_energy": "Bi 59%, S 24%, As 17%"}, {"frequency_cm-1": 42, "symmetry": "B3u (∥ a)", "relative_intensity": 1, "raman_active": false, "kinetic_energy": "Bi 88%"}, {"frequency_cm-1": 43, "symmetry": "B3g", "relative_intensity": null, "raman_active": true, "kinetic_energy": "As 74%, Bi 20%"}, {"frequency_cm-1": 46, "symmetry": "Au", "relative_intensity": null, "raman_active": false, "kinetic_energy": "As 49%, S 27%, Bi 24%"}, {"frequency_cm-1": 46, "symmetry": "B2g", "relative_intensity": null, "raman_active": true, "kinetic_energy": "Bi 67%, As 19%"}, {"frequency_cm-1": 49, "symmetry": "Ag", "relative_intensity": null, "raman_active": true, "kinetic_energy": "Bi 80%"}, {"frequency_cm-1": 50, "symmetry": "B1g", "relative_intensity": null, "raman_active": true, "kinetic_energy": "Bi 53%, As 41%"}, {"frequency_cm-1": 54, "symmetry": "B2u (∥ b)", "relative_intensity": 51, "raman_active": false, "kinetic_energy": "As 78%"}, {"frequency_cm-1": 54, "symmetry": "B1g", "relative_intensity": null, "raman_active": true, "kinetic_energy": "As 55%, Bi 45%"}, {"frequency_cm-1": 55, "symmetry": "B3g", "relative_intensity": null, "raman_active": true, "kinetic_energy": "Bi 77%, As 23%"}, {"frequency_cm-1": 62, "symmetry": "Ag", "relative_intensity": null, "raman_active": true, "kinetic_energy": "Bi 55%, As 32%"}, {"frequency_cm-1": 70, "symmetry": "B1u (∥ c)", "relative_intensity": 8, "raman_active": false, "kinetic_energy": "As 42%, Bi 39%, S 19%"}, {"frequency_cm-1": 79, "symmetry": "B2g", "relative_intensity": null, "raman_active": true, "kinetic_energy": "As 56%, Bi 28%, S 16%"}, {"frequency_cm-1": 83, "symmetry": "B3u (∥ a)", "relative_intensity": 0, "raman_active": false, "kinetic_energy": "As 58%, S 38%"}, {"frequency_cm-1": 84, "symmetry": "Au", "relative_intensity": null, "raman_active": false, "kinetic_energy": "S 70%, Bi 24%"}, {"frequency_cm-1": 85, "symmetry": "B2u (∥ b)", "relative_intensity": 100, "raman_active": false, "kinetic_energy": "S 69%, Bi 30%"}, {"frequency_cm-1": 98, "symmetry": "B2g", "relative_intensity": null, "raman_active": true, "kinetic_energy": "Bi 75%, S 16%"}, {"frequency_cm-1": 107, "symmetry": "Ag", "relative_intensity": null, "raman_active": true, "kinetic_energy": "As 43%, Bi 34%, S 23%"}, {"frequency_cm-1": 115, "symmetry": "B3u (∥ a)", "relative_intensity": 2, "raman_active": false, "kinetic_energy": "As 45%, S 29%, Bi 26%"}, {"frequency_cm-1": 119, "symmetry": "B1u (∥ c)", "relative_intensity": 0, "raman_active": false, "kinetic_energy": "As 47%, S 29%, Bi 25%"}, {"frequency_cm-1": 124, "symmetry": "Ag", "relative_intensity": null, "raman_active": true, "kinetic_energy": "As 55%, S 35%"}, {"frequency_cm-1": 133, "symmetry": "B2g", "relative_intensity": null, "raman_active": true, "kinetic_energy": "As 59%, S 30%"}, {"frequency_cm-1": 139, "symmetry": "B1g", "relative_intensity": null, "raman_active": true, "kinetic_energy": "S 100%", "motion": "stretches As–S"}, {"frequency_cm-1": 144, "symmetry": "B3g", "relative_intensity": null, "raman_active": true, "kinetic_energy": "S 100%", "motion": "stretches As–S"}, {"frequency_cm-1": 151, "symmetry": "B3u (∥ a)", "relative_intensity": 19, "raman_active": false, "kinetic_energy": "S 76%, As 17%"}, {"frequency_cm-1": 160, "symmetry": "B1u (∥ c)", "relative_intensity": 0, "raman_active": false, "kinetic_energy": "S 88%"}, {"frequency_cm-1": 163, "symmetry": "B2g", "relative_intensity": null, "raman_active": true, "kinetic_energy": "S 88%"}, {"frequency_cm-1": 164, "symmetry": "Ag", "relative_intensity": null, "raman_active": true, "kinetic_energy": "S 87%"}, {"frequency_cm-1": 185, "symmetry": "Au", "relative_intensity": null, "raman_active": false, "kinetic_energy": "S 97%"}, {"frequency_cm-1": 187, "symmetry": "B2u (∥ b)", "relative_intensity": 0, "raman_active": false, "kinetic_energy": "S 98%"}, {"frequency_cm-1": 193, "symmetry": "B2g", "relative_intensity": null, "raman_active": true, "kinetic_energy": "S 97%"}, {"frequency_cm-1": 194, "symmetry": "B1g", "relative_intensity": null, "raman_active": true, "kinetic_energy": "S 94%"}, {"frequency_cm-1": 196, "symmetry": "B3g", "relative_intensity": null, "raman_active": true, "kinetic_energy": "S 94%"}, {"frequency_cm-1": 196, "symmetry": "Ag", "relative_intensity": null, "raman_active": true, "kinetic_energy": "S 97%"}, {"frequency_cm-1": 208, "symmetry": "B3u (∥ a)", "relative_intensity": 27, "raman_active": false, "kinetic_energy": "S 87%"}, {"frequency_cm-1": 211, "symmetry": "B1u (∥ c)", "relative_intensity": 3, "raman_active": false, "kinetic_energy": "S 87%"}, {"frequency_cm-1": 217, "symmetry": "B2u (∥ b)", "relative_intensity": 2, "raman_active": false, "kinetic_energy": "S 97%"}, {"frequency_cm-1": 217, "symmetry": "B3g", "relative_intensity": null, "raman_active": true, "kinetic_energy": "S 100%"}, {"frequency_cm-1": 218, "symmetry": "Au", "relative_intensity": null, "raman_active": false, "kinetic_energy": "S 98%"}, {"frequency_cm-1": 220, "symmetry": "B1g", "relative_intensity": null, "raman_active": true, "kinetic_energy": "S 100%"}, {"frequency_cm-1": 224, "symmetry": "B1u (∥ c)", "relative_intensity": 23, "raman_active": false, "kinetic_energy": "S 86%"}, {"frequency_cm-1": 247, "symmetry": "B3u (∥ a)", "relative_intensity": 9, "raman_active": false, "kinetic_energy": "S 91%"}, {"frequency_cm-1": 248, "symmetry": "Ag", "relative_intensity": null, "raman_active": true, "kinetic_energy": "S 92%"}, {"frequency_cm-1": 253, "symmetry": "B2g", "relative_intensity": null, "raman_active": true, "kinetic_energy": "S 93%"}, {"frequency_cm-1": 254, "symmetry": "Ag", "relative_intensity": null, "raman_active": true, "kinetic_energy": "S 93%"}, {"frequency_cm-1": 262, "symmetry": "B2g", "relative_intensity": null, "raman_active": true, "kinetic_energy": "S 96%"}, {"frequency_cm-1": 270, "symmetry": "B3u (∥ a)", "relative_intensity": 1, "raman_active": false, "kinetic_energy": "S 95%"}, {"frequency_cm-1": 277, "symmetry": "B1u (∥ c)", "relative_intensity": 1, "raman_active": false, "kinetic_energy": "S 88%"}, {"frequency_cm-1": 284, "symmetry": "B3u (∥ a)", "relative_intensity": 7, "raman_active": false, "kinetic_energy": "S 74%, As 24%", "motion": "stretches As–S"}, {"frequency_cm-1": 293, "symmetry": "Ag", "relative_intensity": null, "raman_active": true, "kinetic_energy": "S 72%, As 28%", "motion": "stretches As–S"}, {"frequency_cm-1": 299, "symmetry": "B1u (∥ c)", "relative_intensity": 0, "raman_active": false, "kinetic_energy": "S 79%, As 20%", "motion": "stretches As–S"}, {"frequency_cm-1": 302, "symmetry": "B2g", "relative_intensity": null, "raman_active": true, "kinetic_energy": "S 72%, As 27%", "motion": "stretches As–S"}, {"frequency_cm-1": 314, "symmetry": "B1u (∥ c)", "relative_intensity": 11, "raman_active": false, "kinetic_energy": "S 74%, As 25%", "motion": "stretches As–S"}, {"frequency_cm-1": 323, "symmetry": "Ag", "relative_intensity": null, "raman_active": true, "kinetic_energy": "S 82%, As 18%", "motion": "stretches As–S"}, {"frequency_cm-1": 326, "symmetry": "B2g", "relative_intensity": null, "raman_active": true, "kinetic_energy": "S 76%, As 22%", "motion": "stretches As–S"}, {"frequency_cm-1": 332, "symmetry": "B3u (∥ a)", "relative_intensity": 4, "raman_active": false, "kinetic_energy": "S 74%, As 24%", "motion": "stretches As–S"}]}, "structure": {"cell": {"a": 9.406, "b": 3.783, "c": 13.197}, "sites": [["Bi", "4c", 0.0041, 0.25, 0.1391], ["As", "4c", 0.1549, 0.25, 0.5696], ["S", "4c", 0.1611, 0.25, 0.973], ["S", "4c", 0.3028, 0.25, 0.7099], ["S", "4c", 0.4859, 0.25, 0.1263]], "relaxed_in": "r²SCAN+rVV10", "starting_structure": "a calculated one from the Alexandria database"}, "ground_state": {"method": "r²SCAN+rVV10", "program": "dft", "energy_above_hull_meV_per_atom": 49, "magnetic_order": "none"}, "notes_on_the_results": {"notes": ["The Born charges, as means over directions and each element's atoms, are 4.86 for Bi, 4.26 for As and −3.04 for S. A line's dipole needn't follow from the mean Born charges, since their principal values run from 3.71 to 5.52 for Bi, from 1.53 to 6.78 for As and from −5.38 to −1.69 for S.", "The lowest vibration at Γ, at 18 cm⁻¹, is too near zero to tell whether the crystal would distort.", "The remaining notes are on the crystal's structure and ground state.", "Spin–orbit coupling narrows the gap in r²SCAN+rVV10 little, if at all. In our tests on such compounds of Pb, Bi or Po, that gap was typically 20 to 30% narrower than HSE06's, which may itself be too wide."]}, "run_times": {"this_property": ["r²SCAN+rVV10 finite-difference Γ-point phonons with their ground state, 2 runs (20 atoms): 3.2 min (48 k-points) and 9.4 min (192 k-points) on 16 vCPUs (AMD EPYC).", "r²SCAN DFPT permittivity and Born charges with their ground state (20 atoms, 48 k-points, 240-point k-mesh for the density and further k-points of its own for the field's response): 2.5 min on 16 vCPUs (AMD EPYC).", "Together these used 4.0 vCPU-hours."]}}